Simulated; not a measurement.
{"formula": "SiO2", "space_group": "P4_12_12", "property": "electronic permittivity and Born charges", "method": {"name": "HSE06 perturbation theory, with the ions held, on the structure from r²SCAN", "program": "dft", "known_error": "In our tests of HSE06 on 19 crystals without moments, the electronic permittivity was typically 2% from the measured one, and at worst 35% too low."}, "notes": ["The indices and the reflectance, at normal incidence, hold well below the gap and above the vibrations, and the polarisability is by Clausius and Mossotti's relation. A single permittivity is a mean over directions, and the single index and the reflectance follow from the mean electronic permittivity. The principal indices are listed lowest first, and the birefringence is their spread.", "Tensors have x along a and y in the plane of a and b, and a Born tensor is that of the atom at its site's listed position, with a row for each direction of the field.", "The structure's stability wasn't tested in HSE06.", "The remaining notes are on the crystal's structure and ground state.", "A real form can lie above another if it is made at high pressure or temperature. DFT can also misrank two forms, as r²SCAN puts rutile above anatase, and hcp Co above bcc.", "The gap in r²SCAN is typically 20 to 30% too narrow, by our tests."], "caution": "The crystal's structure or ground state is in some doubt; see the notes after the results.", "structure": {"cell": {"a": 4.982, "c": 6.921}, "sites": [["Si", "4a", 0.1979, 0.1979, 0], ["O", "8b", 0.1086, 0.7617, 0.4311]], "relaxed_in": "r²SCAN", "starting_structure": "a calculated one from the Materials Project"}, "values": {"electronic_permittivity": 2.17, "refractive_index": 1.47, "principal_refractive_indices": [1.47, 1.473, 1.473], "birefringence": 0.004, "reflectance_below_the_gap": 0.036, "electronic_polarisability_Å3_per_formula_unit": 2.87, "electronic_permittivity_tensor": [[2.17, 0, 0], [0, 2.17, 0], [0, 0, 2.16]], "born_charges_e": [{"site": "Si", "mean": 3.35, "tensor": [[3.37, 0.02, -0.18], [0.02, 3.37, 0.18], [0.33, -0.33, 3.31]]}, {"site": "O", "mean": -1.67, "tensor": [[-2.3, 0.22, 0.79], [0.16, -1.07, -0.07], [0.79, -0.21, -1.66]]}]}, "measured": ["The measured electronic permittivity is 2.2, along c (quoted by Donadio et al., arXiv:cond-mat/0308077, 2003).", "The measured electronic permittivity is 2.21, in the basal plane (quoted by Donadio et al., arXiv:cond-mat/0308077, 2003).", "The measured refractive index is 1.484, for light polarised along c (Swanson and Tatge, 1953).", "The measured refractive index is 1.486, for light polarised in the basal plane (Swanson and Tatge, 1953).", "An index that is measured with visible or near-infrared light lies above its long-wavelength limit, and the more so the nearer the light is to the gap.", "Measured: electronic permittivity 2.202 (along c).", "Measured: refractive index 1.487 (low-cristobalite, at 589 nm, 298 K, synthetic, mean index, white light, immersion).", "Measured: refractive index 1.484 (low-cristobalite, at 589 nm, 298 K, synthetic, mean index, white light, immersion).", "Measured: refractive index 1.48 (cristobalite, average index).", "Measured: size of the birefringence 0.003 (α-cristobalite, at 589 nm, approximate value).", "Measured: size of the birefringence 0.003 (α-cristobalite, single crystal, average value for the natural mineral)."], "ground_state": {"method": "r²SCAN", "program": "dft", "energy_above_hull_meV_per_atom": 7, "magnetic_order": "none"}, "notes_on_the_results": {"notes": ["The remaining notes are on the crystal's structure and ground state.", "The crystal's relaxation began in space group P2_12_12_1 with 24 atoms in the primitive cell, and ended within 0.03 Å of the higher symmetry of space group P4_12_12.", "The crystal lies 7 meV per atom above another structure of this formula, a measured one (COD 9005017) in space group P3_221."]}, "run_times": {"this_property": ["HSE06 single point (12 atoms, 3×3×3 k-mesh): 10 s on 16 vCPUs (AMD EPYC).", "HSE06 DFPT permittivity and Born charges with their ground state (12 atoms, 3×3×3 k-mesh, further k-points of its own for the field's response): 24 s on 16 vCPUs (AMD EPYC).", "Together these used 9.1 vCPU-minutes."]}}